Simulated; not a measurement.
{"formula": "Mg2PdAu", "space_group": "P4/mmm", "property": "orbital make-up of the electronic states", "method": {"name": "r²SCAN, with Löwdin's projections of the states", "program": "our DFT code", "known_error": "In our tests on 61 crystals, our DFT code and VASP agreed within 0.05 eV on a centre and 1 point on a share nine times in ten, but another choice of orbitals often changes a share by 10 to 60% of itself, and typically moves a centre by 0.1 eV, or by 0.3 for an early metal's d and 0.7 for a metal's p."}, "notes": ["Our DFT code projects the states on free atoms' orbitals, made orthogonal by Löwdin's method, and our own script averages over energy, so counts and shares are approximate.", "A shell's centre is the mean energy of the middle 80% of its filled states, over all its element's atoms, and its marks are the means around their 10% and 90% points. Its count includes its share of the bonds, so a formally empty shell has one too.", "Energies are from the Fermi level, and states are counted down to −12 eV. A shell may have gaps between its marks, so its centre is a mean and needn't be a level. Weight in a distant band can pull a mark far out, and the centre too.", "Densities of states are of both spins, and are converged to about 5%, except beside narrow peaks and in dips. Those at the Fermi level are averaged over about 0.1 eV, so beside a steep edge they take in its tail.", "These states are calculated without spin–orbit coupling, which would split Au 5d."], "caution": "Some of these results are doubtful; see the notes after them.", "values": {"filled_shells": {"Pd 4d": {"electrons_per_atom": 9.7, "centre_eV": -3.02, "lower_mark_eV": -4.3, "upper_mark_eV": -2.1}, "Au 5d": {"electrons_per_atom": 9.8, "centre_eV": -5.24, "lower_mark_eV": -6.0, "upper_mark_eV": -3.8}}, "states_at_the_fermi_level_per_eV_per_atom": 0.3, "mean_states_per_eV_per_atom_in_ranges_from_the_fermi_level": {"−1.5 to 0 eV": 0.31, "−0.3 to 0 eV": 0.32, "0 to 0.3 eV": 0.29, "0 to 1.5 eV": 0.27}, "shares_at_the_fermi_level_percent": {"Pd 4d": 13, "Au 5d": 4, "the rest": 82}, "states_at_the_fermi_level_per_eV_per_atom_of_its_element": {"Pd 4d": 0.16, "Au 5d": 0.05}}, "structure": {"cell": {"a": 4.505, "c": 3.27}, "sites": [["Mg", "2e", 0, 0.5, 0.5], ["Pd", "1a", 0, 0, 0], ["Au", "1c", 0.5, 0.5, 0]], "relaxed_in": "r²SCAN", "starting_structure": "a calculated one from the Open Quantum Materials Database"}, "ground_state": {"method": "r²SCAN", "program": "our DFT code", "energy_above_hull_meV_per_atom": 1, "magnetic_order": "none"}, "notes_on_the_results": {"notes": ["Within 1.5 eV of the Fermi level the density of states, per eV and atom and averaged over about 0.1 eV, is highest (0.37) at −1.10 eV. Within 1.5 eV of the Fermi level it is lowest (0.22) at the lower end of that range.", "The rest of the states lies in shells that aren't named, such as most elements' outer s, or in no orbital, as between the atoms. At the Fermi level it is so large that the named shells are a poor description. Most metals' empty p shells aren't projected on, so their neighbours' counts and shares take in part of that weight."]}, "run_times": {"this_property": ["Our DFT code, r²SCAN single point with density of states (4 atoms, 704 k-points, 4,500-point k-mesh for the density of states): 28 s on 4 vCPUs (Intel Xeon)."]}}